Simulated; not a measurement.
{"formula": "AcBeBrF4", "space_group": "C2/m", "property": "relaxed structure and formation energy", "method": {"name": "r²SCAN", "program": "dft", "known_error": "On oxides and halides in our tests, it missed measured formation enthalpies by 0.07 eV per atom and volumes by 1% on average."}, "notes": ["A learned potential took the relaxation's first steps, and DFT finished it. No distortion of lower symmetry was looked for, except any that an order of spins or orbitals brings, so the crystal may be unstable against one.", "The values with spin–orbit coupling rest on a further run, with no atom moved. All the others leave it out.", "The hull is built from a list of measured and predicted phases of these elements, in the same method. Most of those were relaxed by a learned potential and then loosely by DFT, which in a few left the potential's cell as it was.", "A label such as F1 counts that element's sites, in the structure's order.", "The formation energy is relative to hcp Be, fcc Ac, solid Br₂ and F₂ molecules.", "Our list of phases has no other structure of this formula, so none was compared.", "Actinium has no stable isotope, so this crystal is radioactive.", "The gap of a halide in r²SCAN is typically 25 to 35% too narrow, by our tests."], "structure": {"cell": {"a": 10.466, "b": 7.269, "c": 6.909, "beta": 102.79}, "sites": [["Be", "4i", 0.1293, 0, 0.2507], ["Ac", "4i", 0.2567, 0, 0.8348], ["Br", "4i", 0.4622, 0, 0.2435], ["F", "4i", 0.0184, 0, 0.7724], ["F", "4i", 0.1998, 0, 0.4701], ["F", "8j", 0.1749, 0.1684, 0.1333]], "relaxed_in": "r²SCAN", "before_relaxation": {"source": "a calculated one from the Alexandria database", "space_group": "C2/m", "cell": {"a": 10.511, "b": 7.367, "c": 6.969, "beta": 103.49}, "sites": [["Be", "4i", 0.1311, 0, 0.2555], ["Ac", "4i", 0.258, 0, 0.8396], ["Br", "4i", 0.4666, 0, 0.2439], ["F", "4i", 0.0182, 0, 0.7727], ["F", "4i", 0.2005, 0, 0.4771], ["F", "8j", 0.1785, 0.1685, 0.1398]]}}, "values": {"formation_energy_eV_per_atom": -3.648, "energy_above_hull_meV_per_atom": 63, "cohesive_energy_eV_per_atom": 5.39, "band_gap_eV": 4.64, "gap_is_direct": false, "least_direct_gap_eV": 4.67, "density_g_per_cm3": 5.08, "volume_Å3_per_atom": 18.3, "magnetic_order": "none", "formation_energy_with_spin_orbit_eV_per_atom": -3.645, "band_gap_with_spin_orbit_eV": 4.62, "least_direct_gap_with_spin_orbit_eV": 4.64, "dimensions_of_bonding": 3, "is_polar": false, "nearest_neighbours_Å": {"Be–F": 1.52, "Ac–F": 2.43, "Ac–Br": 3.11}, "neighbours": {"Be": "4 F (1 at 1.52, 1 at 1.53 and 2 at 1.60 Å) [BeF₄ tetrahedron, angles 100 to 112°]", "Ac": "6 F at 2.43 to 2.70 Å and 2 Br at 3.11 and 3.15 Å", "Br": "2 Ac at 3.11 and 3.15 Å (109° apart)", "F1": "1 Be at 1.52 Å and 1 Ac at 2.43 Å", "F2": "1 Be at 1.53 Å and 1 Ac at 2.46 Å", "F3": "1 Be at 1.60 Å and 2 Ac at 2.51 and 2.70 Å"}, "shortest_distances_of_other_pairs_Å": {"Be–Ac": 3.42, "Be–Be": 3.89}, "lowest_mixture_of_other_formulas": [{"formula": "AcBrF2", "space_group": "R-3m", "share_of_atoms": 0.571, "formation_energy_eV_per_atom": -3.868, "structure_is_from": "our own calculations"}, {"formula": "BeF2", "space_group": "P3_121", "share_of_atoms": 0.429, "formation_energy_eV_per_atom": -3.503, "structure_is_from": "the Materials Project"}], "energy_above_that_mixture_meV_per_atom": 63}, "notes_on_the_results": {"notes": ["Through its 4 F, Be shares an edge with 1 Ac, and corners with 4 Ac. Through its 2 Br and 6 F, Ac shares edges with 1 Be and 3 Ac, and corners with 4 Be.", "No moments survive from a start with parallel spins.", "The band gap is indirect, from the zone-boundary point k = (1, 0, 0) to Γ. The least direct gap lies at Γ. Here k is in the reciprocal axes of the conventional cell."]}, "run_times": {"relaxation_and_ground_state": ["The learned potential PET-MAD, first guess at the structure, which DFT may not use (14 atoms): 10 s on 4 vCPUs (AMD EPYC).", "r²SCAN single point, 2 runs (14 atoms): 24 s (24 k-points) and 32 s (48 k-points, spin-polarised) on 4 vCPUs (Intel Xeon).", "r²SCAN single point (14 atoms, 180 k-points): 14 s on 16 vCPUs (Intel Xeon).", "r²SCAN relaxation (14 atoms, 48 k-points, 8 steps): 51 s on 16 vCPUs (Intel Xeon).", "r²SCAN single point with band energies (14 atoms, 48 k-points, bands at 77 k-points): 20 s on 16 vCPUs (Intel Xeon).", "r²SCAN single point with band energies (14 atoms, 48 k-points, bands at 10 k-points): 30 s on 4 vCPUs (Intel Xeon).", "r²SCAN+SOC single point with band energies (14 atoms, 24 k-points, bands at 12 k-points): 42 s on 16 vCPUs (Intel Xeon).", "Together these used 40 vCPU-minutes."]}}